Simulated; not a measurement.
{"formula": "V2IrC", "space_group": "R-3m", "property": "plasma frequency and Fermi velocity", "method": {"name": "r²SCAN", "program": "The DFT code and BoltzTraP2 26.3.1", "known_error": "In our tests on 28 metals, its plasma frequencies missed the measured ones by 13% in the median and were mostly too high, most of all in the magnets Fe and FeSn, at 1.7 and 2.6 times the measured."}, "notes": ["BoltzTraP2 interpolated the bands from 515 irreducible k-points. The sums over the Fermi surface are at 300 K, without spin–orbit coupling. The plasma frequency is Drude's, unscreened. All electrons are taken to have one mean free path λ, which isn't calculated. Correlations that make electrons heavier are left out."], "structure": {"cell": {"a": 2.838, "c": 19.632}, "sites": [["V", "6c", 0, 0, 0.2244], ["Ir", "3a", 0, 0, 0], ["C", "3b", 0, 0, 0.5]], "relaxed_in": "r²SCAN", "starting_structure": "a calculated one from the Alexandria database"}, "values": {"plasma_frequency_eV": 5.28, "rms_fermi_velocity_1e5_m_per_s": 3.95, "resistivity_times_mean_free_path_1e-16_ohm_m2": 7.92, "lowest_plasma_frequency_eV": 3.01, "highest_plasma_frequency_eV": 6.1, "resistivity_times_mean_free_path_along_best_axis_1e-16_ohm_m2": 6.16, "resistivity_times_mean_free_path_along_worst_axis_1e-16_ohm_m2": 18.6}, "ground_state": {"method": "r²SCAN", "program": "dft", "energy_above_hull_meV_per_atom": 33, "magnetic_order": "none"}, "notes_on_the_results": {"notes": ["The plasma frequency is 6.10 eV in the ab plane and 3.01 along c, with a root mean square of 5.28. On their own k-mesh, these sums have 0.78 states per eV and atom at the Fermi level.", "The resistivity times λ is 6.16 × 10⁻¹⁶ Ω m² in the ab plane and 18.6 along c, with a harmonic mean of 7.92."]}, "run_times": {"this_property": ["r²SCAN single point with band energies, 3 runs (4 atoms, 968 k-points): from 4 s (bands at 198 k-points) to 11 s (bands at 320 k-points) on 4 vCPUs, summing to 21 s.", "BoltzTraP2, band interpolation and Boltzmann transport, 2 runs (4 atoms, 4 bands): 8 s (198 irreducible k-points) and 9 s (515 irreducible k-points) on 4 vCPUs (AMD EPYC).", "Together these used 2.5 vCPU-minutes."]}}